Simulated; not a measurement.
{"formula": "SiTe", "space_group": "Cm", "property": "large polarons", "method": {"name": "r²SCAN+rVV10, by Fröhlich's model and Feynman's solution of it, from the band masses, the Born charges and the vibrations at Γ, with the response to a field in r²SCAN", "program": "dft", "known_error": "In our tests on six simple semiconductors and halides, the electrons' coupling lay within 20% of the value that follows from measurements in five (listed by Devreese, arXiv:cond-mat/0004497) and was half of it in CuCl (whose measured phonon we took from memory), and holes, edges of d or f bands and compounds of Pb, Bi or Po weren't tested."}, "notes": ["Spin–orbit coupling is left out. Where an edge is made of the levels of Te, other than s levels, it can change that carrier's mass severalfold, and the other values change with the mass.", "Masses are in electron masses, at the polar phonons' energy from each band edge, and α is the Fröhlich coupling. The model leaves out short-range forces, which can trap a carrier whatever its α.", "Here k is in the reciprocal vectors of the cell that is given.", "The remaining notes are on the crystal's structure and ground state.", "Without spin–orbit coupling, a narrow gap in r²SCAN+rVV10 of a compound of Sb, Te, Hg or Tl can be too wide as well as too narrow."], "caution": "Some of these results are doubtful; see the notes after them.", "values": {"electron_frohlich_coupling": 0.273, "electron_polaron_binding_meV": 5.6, "electron_polaron_mass_m_e": 0.44, "hole_frohlich_coupling": 0.282, "hole_polaron_binding_meV": 6.0, "hole_polaron_mass_m_e": 0.45, "mean_longitudinal_polar_phonon_meV": 19}, "structure": {"cell": {"a": 4.872, "b": 13.994, "c": 4.088, "beta": 118.09}, "sites": [["Si", "2a", 0, 0, 0], ["Si", "2a", 0.2804, 0, 0.6528], ["Te", "4b", 0.1362, 0.3577, 0.7643]], "relaxed_in": "r²SCAN+rVV10", "starting_structure": "a calculated one from the Alexandria database"}, "ground_state": {"method": "r²SCAN+rVV10", "program": "dft", "energy_above_hull_meV_per_atom": 113, "magnetic_order": "none"}, "notes_on_the_results": {"notes": ["ε∞ is 10.32 and ε₀ is 12.5, and 1/ε∞ − 1/ε₀, as a mean over directions, is 0.0154. The longitudinal polar modes that screen most lie between 10 and 36 meV. One mean stands for them only roughly.", "Electrons, at a point near k = (0.23, 0.97, 0): the conductivity mass is 0.41, and α uses ⟨√m⟩² = 0.48. Summed over the polar modes, α is 0.27, and with a mean phonon of 21 meV the length √(ħ/2mω) is 19.6 Å. The polaron is bound by 5.6 meV, and its mass is 0.44. With the band's anisotropy, the coupling is taken to add to the polaron's mass as α = 0.38 would in a round band. By direction and band, the masses run from about 0.20 to 1.2 or more, so one mass stands for them only roughly. Another valley at a point near k = (0.31, 0.01, 0.03), 0.07 eV further from the gap, is left out.", "Holes, at a point near k = (0.51, 0.06, −0.1): the conductivity mass is 0.41, and α uses ⟨√m⟩² = 0.58. Summed over the polar modes, α is 0.28, and with a mean phonon of 21 meV the length √(ħ/2mω) is 17.5 Å. The polaron is bound by 6.0 meV, and its mass is 0.45. With the band's anisotropy, the coupling is taken to add to the polaron's mass as α = 0.48 would in a round band. By direction and band, the masses run from about 0.17 to 2.6 or more, so one mass stands for them only roughly.", "The stiffness against its softest strain is too small, or too uncertain, to tell whether the structure is mechanically stable.", "With so narrow a calculated gap, ε∞ and a light band's mass can be far off, and the polarons' values with them.", "The remaining notes are on the crystal's structure and ground state.", "Another structure of this formula, one from Alexandria in space group Cmc2_1, lies 55 meV per atom below the crystal."]}, "run_times": {"this_property": ["r²SCAN+rVV10 finite-difference Γ-point phonons with their ground state (4 atoms, 189 k-points): 62 s on 16 vCPUs (Intel Xeon).", "r²SCAN DFPT permittivity and Born charges with their ground state (4 atoms, 189 k-points, 750-point k-mesh for the density and further k-points of its own for the field's response): 90 s on 16 vCPUs (Intel Xeon).", "r²SCAN+rVV10 single point with band energies, 2 runs (4 atoms, 189 k-points, bands at 393 k-points): 16 to 18 s each on 16 vCPUs (Intel Xeon).", "r²SCAN+rVV10 single point with band energies, 5 runs (4 atoms, 189 k-points): from 12 s (bands at 1 k-point) to 16 s (bands at 20 k-points) on 4 vCPUs (Intel Xeon), summing to 72 s.", "Together these used 54 vCPU-minutes."]}}